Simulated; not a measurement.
{"formula": "Mg3PdAg2", "space_group": "P-3m1", "property": "Bader charges", "method": {"name": "r²SCAN, with Bader's analysis of the density", "program": "our DFT code", "known_error": "In our tests on over 100 crystals, our DFT code's and VASP's mean charges of an element differed by 0.01 e in the median, and by about 0.3 e at most, in perchlorates, where our DFT code's match a calculation with all the electrons."}, "notes": ["Sites are numbered by element in the order of the structure's list, and are given only where an element's atoms differ by 0.05 e or more.", "A Bader charge is not an oxidation state: in a salt it's usually smaller, and in an alloy it also counts how the atoms share the space.", "Our own script averages the atoms' charges, and gives any maximum of the density on a bond between two like atoms of a non-metal or metalloid to those atoms.", "Electrons between the atoms, as in an electride, count as an atom's unless the density has a maximum there."], "caution": "The crystal's structure or ground state is in some doubt; see the notes after the results.", "values": {"mean_charges_e": {"Mg": 1.57, "Pd": -1.86, "Ag": -1.42}, "charges_of_unlike_sites_e": {"Ag1": -1.35, "Ag2": -1.48, "Ag3": -1.42}, "mean_basin_volumes_Å3": {"Mg": 6.0, "Pd": 29.5, "Ag": 27.9}}, "structure": {"cell": {"a": 4.603, "c": 11.259}, "sites": [["Mg", "2c", 0, 0, 0.2444], ["Mg", "2d", "1/3", "2/3", 0.0827], ["Mg", "2d", "1/3", "2/3", 0.5889], ["Pd", "2d", "1/3", "2/3", 0.8349], ["Ag", "1a", 0, 0, 0], ["Ag", "1b", 0, 0, 0.5], ["Ag", "2d", "1/3", "2/3", 0.332]], "relaxed_in": "r²SCAN", "starting_structure": "a calculated one from the Alexandria database"}, "ground_state": {"method": "r²SCAN", "program": "our DFT code", "energy_above_hull_meV_per_atom": 5, "magnetic_order": "none"}, "notes_on_the_results": {"notes": ["The remaining notes are on the crystal's structure and ground state.", "Another structure of this formula, one from Alexandria in space group P4/mmm, lies 5 meV per atom below the crystal."]}, "run_times": {"this_property": ["Our DFT code, r²SCAN single point with Bader charges (12 atoms, 605 k-points): 12 s on 16 vCPUs (AMD EPYC)."]}}